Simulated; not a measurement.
{"formula": "KAg3F4", "space_group": "Pm-3n", "property": "band gap", "method": {"name": "HSE06, without phonons or spin–orbit coupling, but for the values that name the coupling", "program": "dft", "known_error": "In our tests on 80 compounds of Cu or Ag, HSE06 missed the measured gap by 0.35 eV on average, and was usually too narrow."}, "values": {"band_gap_eV": 1.94, "gap_type": "indirect, but nearly direct", "valence_top_at": "X", "conduction_bottom_at": "Γ", "least_direct_gap_eV": 1.96, "least_direct_gap_at": "Γ", "band_gap_with_spin_orbit_eV": 1.92}, "structure": {"cell": {"a": 6.486}, "sites": [["K", "2a", 0, 0, 0], ["Ag", "6c", 0.25, 0, 0.5], ["F", "8e", 0.25, 0.25, 0.25]], "relaxed_in": "r²SCAN", "starting_structure": "a calculated one from the Alexandria database"}, "ground_state": {"method": "r²SCAN", "program": "dft", "energy_above_hull_meV_per_atom": 66, "band_gap_eV": 0.57, "magnetic_order": "none"}, "notes_on_the_results": {"notes": ["The gap with spin–orbit coupling is HSE06's, less the 0.02 eV that the coupling takes from the gap in r²SCAN on this structure."]}, "run_times": {"this_property": ["HSE06 single point with band energies (16 atoms, 54 k-points, bands at 2 k-points): 18 s on 16 vCPUs (Intel Xeon 6975P-C).", "r²SCAN+SOC single point with band energies (16 atoms, 54 k-points, with a search for the band edges over many further k-points): 10 s on 16 vCPUs (Intel Xeon).", "Together these used 7.5 vCPU-minutes.", "Of these, the runs added for a study of the band edges with spin–orbit coupling (methods run: r²SCAN+SOC) used 2.7 vCPU-minutes.", "A calculation may also rest on runs that weren't added for it."]}}